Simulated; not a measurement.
{"guest": "Ni", "face": "CoSi₂(110)", "about": "Ni in place of Co, from the face inwards. That bears on whether it gathers at the face of a growing film of CoSi2, or is buried in it. The face was cut from the crystal with a = 5.35 Å, with Co and Si outermost.", "method": "Plane-wave PAW DFT in VASP 6.6.1, with its usual datasets at 450 eV. rev-vdW-DF2 made the structures, from the proposals of the learned potential PET-MAD. RPBE, BEEF-vdW and r²SCAN+rVV10 are single points on those, with all lengths scaled to each one's own lattice. The face is an ideal one, in a small cell with no other defect, and energies are electronic unless they say otherwise. The slab is Co24Si48, 9.5 Å thick with its lowest 24 atoms held, in a cell of 0.81 nm² by 23 Å. Its k-mesh is 2×2 shifted for structures and 4×4 shifted for energies, which are extrapolated from a Gaussian smearing of 0.2 eV, and have a dipole correction. The slab's runs have no spin, and each state was tested for a magnet from one start in rev-vdW-DF2. Against rev-vdW-DF2's, lengths are +0.7% in RPBE, +0.2% in BEEF-vdW, -0.7% in r²SCAN+rVV10. The guest is counted from ferromagnetic solid Ni, and the atom that it replaces from ferromagnetic solid Co, which needn't be in equilibrium with this compound.", "search": "One Co atom was replaced in each of 3 of its planes. At each site, PET-MAD relaxed 32 starts up to 1.5 Å off the site, and DFT the lowest one or two that stayed within 2.4 Å of it and left the other atoms on theirs. Any structure in which whole planes of the film had slid was set aside, even if lower, since these values are for the unfaulted film. The guest may be lower between the atoms, on top of the face, or where a neighbour has filled the site, none of which is sought here, and nor is any barrier.", "known_errors": ["Our check against measurements, mostly quoted ones, had only lone atoms in pure metals, with no halogen and only two on a lattice site. It added the interstitials' zero-point energies. For the deepest H's energy against the enthalpy of solution in the bulk, in 14 cases (H), rev-vdW-DF2 was off by a mean 0.11 eV (24% of their mean size), and by 21% in the changes between them, which met our mark. The first figure is 42% in RPBE, 52% in BEEF-vdW and 23% in r²SCAN+rVV10. For the face's state against the deepest, beside the enthalpy of segregation, in 15 cases (C, S, Si and H), rev-vdW-DF2 was off by a mean 0.29 eV (23% of their mean size), and by 56% in the changes between them, which missed our mark. The first figure is 25% in RPBE, 25% in BEEF-vdW and 30% in r²SCAN+rVV10. Those on a lattice site were off by 0.70 eV (50%) and 0.75 eV (79%), against measurements that we had marked beforehand as weak.", "In random samples, the differences between a case's states and tops moved by a mean 0.01 eV (1% of their mean size) and at most 0.10 eV, in 174 cases, with two more k-points each way in rev-vdW-DF2. Lone atoms' formation energies then moved by a mean 0.01 eV (1% of their mean size) and at most 0.14 eV, in 171 cases. The Bader charges' grid wasn't tested.", "Our DFT code, a second code with its own datasets, differed on the energies between states and tops by a mean 0.02 eV (1% of their mean size) and at most 0.14 eV, in 122 cases, and in r²SCAN+rVV10 by a mean 0.02 eV (1% of their mean size) and at most 0.15 eV, in 122 cases. It didn't repeat the formation energies.", "On lattice sites, a larger slab moved those differences in rev-vdW-DF2 by a mean 0.11 eV (13% of their mean size) and at most 0.53 eV, in 18 cases, and the formation energies by a mean 0.09 eV (5% of their mean size) and at most 0.59 eV, in 20 cases.", "Between the atoms, a larger slab moved those differences in rev-vdW-DF2 by a mean 0.08 eV (4% of their mean size) and at most 0.37 eV, in 9 cases, and the formation energies by a mean 0.05 eV (4% of their mean size) and at most 0.20 eV, in 9 cases.", "With three times the starts, on the same potential, 1 of 119 states and 1 of 15 tops were new or over 0.05 eV lower."], "sites": [{"site_under_the_outermost_atoms_Å": 0.0, "the_guest_lies": "in the site", "formation_energy_eV": {"rev-vdW-DF2": -0.19, "RPBE": -0.16, "BEEF-vdW": -0.18, "r²SCAN+rVV10": -0.37, "range": "0.21 eV, 93% of their mean size", "signs": "agree"}, "energy_over_that_at_3.8_Å_eV": {"rev-vdW-DF2": -0.23, "RPBE": -0.2, "BEEF-vdW": -0.24, "r²SCAN+rVV10": -0.2, "range": "0.04 eV, 18% of their mean size", "signs": "agree"}, "in_rev-vdW-DF2": {"move_off_the_site_Å": 0.03, "height_over_the_clean_face's_outermost_atoms_Å": 0.02, "nearest_neighbours_Å": {"Si": [2.32, 2.32, 2.36, 2.36, 2.36, 2.36]}, "bader_charge_e": -0.69, "largest_move_of_a_film_atom_Å": 0.08, "it_and_its_neighbours_Å": "Ni 0.00 0.00 0.02; Si -0.77 -1.09 -1.87; Si 0.78 1.10 -1.87; Si 2.36 0.01 -0.02; Si -0.77 2.23 -0.02; Si -2.36 -0.02 -0.01; Si 0.77 -2.23 0.00"}}, {"site_under_the_outermost_atoms_Å": 1.9, "the_guest_lies": "in the site", "formation_energy_eV": {"rev-vdW-DF2": 0.0, "RPBE": 0.01, "BEEF-vdW": 0.01, "r²SCAN+rVV10": -0.21, "range": "0.22 eV, of values near zero", "signs": "too near zero to tell"}, "energy_over_that_at_3.8_Å_eV": {"rev-vdW-DF2": -0.05, "RPBE": -0.04, "BEEF-vdW": -0.04, "r²SCAN+rVV10": -0.05, "range": "0.01 eV, of values near zero", "signs": "agree"}, "in_rev-vdW-DF2": {"move_off_the_site_Å": 0.03, "height_over_the_clean_face's_outermost_atoms_Å": -1.96, "nearest_neighbours_Å": {"Si": [2.3, 2.3, 2.34, 2.34, 2.34, 2.34, 2.38, 2.38]}, "bader_charge_e": -1.04, "largest_move_of_a_film_atom_Å": 0.14, "it_and_its_neighbours_Å": "Ni 0.00 0.00 -1.96; Si 0.78 1.11 -3.82; Si -0.78 -1.11 -3.82; Si 2.34 0.01 -1.86; Si 0.77 -2.21 -1.86; Si -2.34 -0.01 -1.86; Si -0.77 2.21 -1.86; Si -0.73 -1.03 0.05; Si 0.73 1.03 0.05"}}, {"site_under_the_outermost_atoms_Å": 3.8, "the_guest_lies": "in the site", "formation_energy_eV": {"rev-vdW-DF2": 0.04, "RPBE": 0.05, "BEEF-vdW": 0.05, "r²SCAN+rVV10": -0.17, "range": "0.22 eV, of values near zero", "signs": "differ"}, "in_rev-vdW-DF2": {"move_off_the_site_Å": 0.02, "height_over_the_clean_face's_outermost_atoms_Å": -3.77, "nearest_neighbours_Å": {"Si": [2.34, 2.34, 2.34, 2.34, 2.35, 2.35, 2.36, 2.36]}, "bader_charge_e": -1.03, "largest_move_of_a_film_atom_Å": 0.05, "it_and_its_neighbours_Å": "Ni 0.00 0.00 -3.77; Si -0.78 2.21 -3.80; Si 0.78 -2.21 -3.80; Si -2.34 0.00 -3.80; Si 2.34 0.00 -3.80; Si -0.77 -1.09 -5.70; Si 0.77 1.09 -5.70; Si -0.77 -1.10 -1.83; Si 0.78 1.09 -1.83"}}], "run_times": ["rev-vdW-DF2 single points on a crystal at several volumes in VASP, 3 runs (1 to 3 atoms): 356 to 432 s each on 16 vCPUs (AMD EPYC).", "RPBE single points on a crystal at several volumes in VASP, 3 runs (1 to 3 atoms): 37 to 76 s each on 16 vCPUs (AMD EPYC).", "BEEF-vdW single points on a crystal at several volumes in VASP, 3 runs (1 to 3 atoms): 380 to 445 s each on 16 vCPUs (AMD EPYC).", "r²SCAN+rVV10 single points on a crystal at several volumes in VASP, 3 runs (1 to 3 atoms): 106 to 214 s each on 16 vCPUs (AMD EPYC).", "a search with the learned potential PET-MAD, 4 runs (72 atoms): 59 to 83 s each on 16 vCPUs (AMD EPYC, Intel Xeon).", "rev-vdW-DF2 relaxation of a slab in VASP, with the learned potential PET-MAD choosing the steps, 5 runs (72 atoms): 285 to 499 s each on 16 vCPUs (AMD EPYC, Intel Xeon).", "rev-vdW-DF2 single point on a slab in VASP, with Bader's charges by critic2, 4 runs (72 atoms): 550 to 758 s each on 16 vCPUs (AMD EPYC).", "RPBE, BEEF-vdW and r²SCAN+rVV10 single points on a slab in VASP, 4 runs (72 atoms): 2,186 to 3,286 s each on 16 vCPUs (AMD EPYC, Intel Xeon).", "rev-vdW-DF2 test for spin in VASP, 4 runs (72 atoms): 652 to 1,066 s each on 16 vCPUs (AMD EPYC)."]}